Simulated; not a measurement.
{"formula": "Pd5Au2Te", "space_group": "I4/mmm", "property": "Mössbauer parameters", "of": {"nucleus": "197Au"}, "method": {"name": "r²SCAN", "program": "dft", "known_error": "Those of linear gold(I) were 11 to 38% too small, and those of square-planar gold(III) up to 1.9 mm/s off, most of all where the measured one is near zero."}, "notes": ["Spin–orbit coupling is left out, which can move the gradients at and beside Au and Te. In our tests it moved some heavy elements' by next to nothing, and Bi's in Bi₂Se₃ by over half."], "values": {"sites": {"Au": {"isomer_shift_mm_per_s": null, "quadrupole_splitting_mm_per_s": 0.35, "Vzz_1e21_V_per_m2": 3.26, "asymmetry": 0, "Vzz_axis": "along c"}}}, "structure": {"cell": {"a": 4.132, "c": 15.338}, "sites": [["Pd", "2a", 0, 0, 0], ["Pd", "8g", 0, 0.5, 0.1236], ["Au", "4e", 0, 0, 0.2495], ["Te", "2b", 0, 0, 0.5]], "relaxed_in": "r²SCAN", "starting_structure": "a calculated one from the Alexandria database"}, "ground_state": {"method": "r²SCAN", "program": "dft", "energy_above_hull_meV_per_atom": 29, "magnetic_order": "none"}, "notes_on_the_results": {"notes": ["The parameters are for atoms at rest. Velocities are for the γ ray of 77.3 keV. The splitting has the sign of eQVzz, for the ground level's tabulated quadrupole moment Q of +547 mb (Stone, IAEA, INDC(NDS)-0833, 2021).", "At Au the isomer shift comes out as +0.33 mm/s.", "By Löwdin's projections in the DFT code, Au's d orbitals hold 9.74 electrons, and dxy + dx²−y² − (dxz + dyz)/2 − dz² is +0.01, with z along the axis of Vzz. These counts move charge from anions to cations, so they compare only between sites with like neighbours, and to about 0.03 electron. A positive imbalance makes Vzz more positive, but uneven p orbitals, which aren't counted, often outweigh it.", "The isomer shift is against a source in Pt, from the density at the nucleus by a straight line that is fitted to the measured shifts of 12 sites. It misses those by nearly a fifth of their range, so the shift isn't given as a value."]}, "run_times": {"this_property": ["r²SCAN single point with electric field gradients (8 atoms, 3,087 k-points): 1.8 min on 4 vCPUs (Intel Xeon).", "r²SCAN single point with electric field gradients on a coarser k-mesh as a check (8 atoms, 1,728 k-points): 58 s on 4 vCPUs (Intel Xeon).", "r²SCAN single point (8 atoms, 800 k-points): 25 s on 4 vCPUs (AMD EPYC).", "Together these used 13 vCPU-minutes."]}}